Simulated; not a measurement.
{"formula": "Ag2CdSnTe3S", "space_group": "Cm", "property": "surface energy and band edges", "of": {"face": "(1 1 0)", "terminations": ["half a plane of Cd, with Te at 0.66 Å beneath it as cut", "half a plane of Cd, with Te at 0.78 Å beneath it as cut"]}, "method": {"name": "r²SCAN+rVV10 on a slab", "program": "dft"}, "notes": ["The cut leaves half of one plane on each side, and a face that ends in a whole plane can have very different values.", "The cut breaks 4.6 Ag–Te (2.76 to 2.79 Å), 3.4 Cd–Te (2.83 to 2.85 Å) and 1.1 Cd–S (2.59 Å) bonds per nm², for the two new faces together.", "The slab's two sides differ, so its energy and stress are their means, and any pair of numbers is in the order of the terminations.", "The slab is bare and stoichiometric. A learned potential (PET-OMat) chose its cut and starting positions, from which r²SCAN+rVV10 relaxed it, with its middle held.", "The values leave out spin–orbit coupling.", "The remaining notes are on the crystal's structure and ground state.", "The ground state's two gaps alone don't show whether spin–orbit coupling has inverted the bands.", "r²SCAN+rVV10 puts Cu's and Ag's filled d levels too high, so such a compound's gap is typically 0.6 to 1.1 eV too narrow, and can close."], "caution": "Some of these results are doubtful; see the notes after them.", "values": {"mean_surface_energy_J_per_m2": null, "ionisation_energy_eV": null, "electron_affinity_eV": null}, "structure": {"cell": {"a": 8.717, "b": 8.92, "c": 7.634, "beta": 124.19}, "sites": [["Ag", "4b", 0, 0.2223, 0], ["Cd", "2a", 0.4851, 0, 0.4593], ["Sn", "2a", 0.0106, 0, 0.4704], ["Te", "2a", 0.6248, 0, 0.2001], ["Te", "4b", 0.1201, 0.2478, 0.7316], ["S", "2a", 0.1262, 0, 0.2415]], "relaxed_in": "r²SCAN+rVV10", "starting_structure": "a calculated one from the Open Quantum Materials Database", "slab": {"atoms": 64, "thickness_A": 22.4, "surface_cell": {"a": 7.63, "b": 11.79, "gamma": 103.4}}}, "ground_state": {"method": "r²SCAN+rVV10", "program": "dft", "energy_above_hull_meV_per_atom": 53, "magnetic_order": "none"}, "notes_on_the_results": {"notes": ["More than 3.5 Å below the face, neighbouring atoms move 0.6 Å against each other as the slab relaxes, so it may no longer be a piece of this crystal. So its figures are unreliable, and none is given as a value."], "on_the_method": {"known_error": "None applies, since it gives no value."}}, "run_times": {"this_property": ["The learned potential PET-OMat, first guess at the structure, which DFT may not use (8 atoms): 10 s on 4 vCPUs (Intel Xeon).", "The learned potential PET-OMat, screening and relaxations of candidate slabs, 4 runs (at most 128 atoms): from 61 s (1 face) to 5.6 min (13 faces) on 16 vCPUs, summing to 9.3 min.", "r²SCAN+rVV10 single point (24 atoms, 25 k-points, cell with vacuum): 4 s on one H100 GPU.", "r²SCAN+rVV10 single point, 4 runs (8 atoms): from 24 s (128 k-points) to 3.3 min (864 k-points) on 4 vCPUs, summing to 5.4 min.", "r²SCAN+rVV10 single point, 2 runs (32 atoms, cell with vacuum): 51 s (20 k-points) and 2.3 min (72 k-points) on 16 vCPUs (AMD EPYC).", "r²SCAN+rVV10 relaxation in a fixed cell, 12 runs (cell with vacuum): from 25 s (24 atoms, 12 k-points, 6 steps) to 7.2 min (64 atoms, 6 k-points, 11 steps) on 16 vCPUs, summing to 26 min.", "r²SCAN+rVV10 single point, 29 runs: from 9 s (24 atoms, 9 k-points, cell with vacuum) to 7.4 min (64 atoms, 35 k-points, cell with vacuum) on 16 vCPUs, summing to 66 min.", "r²SCAN+rVV10 single point (16 atoms, 72 k-points): 76 s on 4 vCPUs (Intel Xeon 6975P-C).", "r²SCAN+rVV10 single point with band energies, 4 runs (cell with vacuum): from 43 s (32 atoms, 20 k-points, bands at 20 k-points) to 2.2 min (64 atoms, 12 k-points, bands at 17 k-points) on 16 vCPUs (AMD EPYC), summing to 7.3 min.", "HSE06 single point with band energies, 2 runs (8 atoms, 75 k-points): 48 s (bands at 3 k-points) and 50 s (bands at 5 k-points) on 16 vCPUs (AMD EPYC).", "HSE06 single point (8 atoms, 75 k-points): 59 s on 16 vCPUs (Intel Xeon 6975P-C).", "r²SCAN+rVV10 single point with band energies (8 atoms, 75 k-points, bands at 1 k-point): 8 s on 4 vCPUs (AMD EPYC 9R45).", "HSE06 single point, 2 runs (24 atoms, 9 k-points, cell with vacuum): 2.8 to 3.2 min each on 16 vCPUs (Intel Xeon).", "Together these used 33 vCPU-hours and 4 s of an H100.", "These runs were for 8 cuts of its faces together."]}}